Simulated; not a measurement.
{"formula": "MgSn(BO3)2", "space_group": "R-3", "property": "point defect", "of": {"defect": "interstitial H"}, "method": {"name": "r²SCAN supercell at one k-point, searched from several starting structures in PBEsol, corrected for its size, and set against HSE06's band edges", "program": "VASP 6.6.1, with our DFT code for the band edges and the permittivity, and pydefect 0.10.1 for the correction", "known_error": "Hydrogen's levels were 0.07 eV from measured ones on average in eight semiconductors, though in wide gaps it came out deep where a shallow state is also seen; formation energies were 0.5 eV off for Schottky and Frenkel pairs, nearly all in halides, and a like calculation of neutral oxygen vacancies was 0.8 eV off."}, "notes": ["Charges from +1 to −1 were calculated, in a supercell of 110 atoms whose images lie 10.3 Å apart. There, at one mean-value k-point, away from Γ, VASP relaxed ten defect structures with PBEsol, and then, with r²SCAN, the best at each charge that the defect held. A relaxation stops, often at its first step in the second functional, once it is predicted to gain under 4 meV more in the first or 8 meV in the second, and that gain is counted. One that runs out of steps may have up to 50 meV left. The size correction (after Kumagai and Oba) uses a static permittivity of 7.4 to 8.4 by axis.", "Only its likeliest places were calculated, so a lower one may have been missed. Only the nearest neighbours are listed, so longer bonds may be left out. HSE06 often makes so wide a gap too narrow, by a few tenths of an eV or, in the widest, by over 2 eV, so levels may lie further from one edge or both than is given, and one just inside the true gap may be missed. The edges' error also passes into the formation energies of charged states, and of those with a shallow or localised carrier.", "The remaining notes are on the crystal's structure and ground state.", "The gap in r²SCAN is typically 20 to 30% too narrow, by our tests."], "values": {"host_band_gap_eV": 5.84, "stable_charges": [1, -1], "transition_levels": [{"charges": "+1/-1", "above_valence_band_eV": 4.47, "below_conduction_band_eV": 1.37}], "formation_energy_with_fermi_level_at_valence_band_top_eV": {"+1": -1.85, "0": 3.03, "-1": 7.08}, "formation_energy_with_fermi_level_in_mid_gap_eV": 1.07, "growth_for_these_energies": {"favours_the_defect": "most", "chemical_potentials_from_elements_at_0_K_eV": {"H": -0.71}, "in_equilibrium_with": ["H₂ gas at 1000 K and 1 bar"]}, "capture_of_a_carrier": {"charge_before": -1, "captures": "hole", "zero_phonon_line_eV": 4.05, "relaxation_energy_eV": 2.05, "mean_phonon_energy_meV": 89, "huang_rhys_factor": 23.1, "classical_barrier_to_nonradiative_capture_eV": 0.49, "emission_peak_if_radiative_eV": 2.0, "emission_width_at_300_K_eV": 1.04}}, "structure": {"cell": {"a": 4.715, "c": 14.937}, "sites": [["Mg", "3a", 0, 0, 0], ["Sn", "3b", 0, 0, 0.5], ["B", "6c", 0, 0, 0.248], ["O", "18f", 0.0024, 0.2932, 0.2485]], "relaxed_in": "r²SCAN", "starting_structure": "a calculated one from the Materials Project"}, "ground_state": {"method": "r²SCAN", "program": "our DFT code", "energy_above_hull_meV_per_atom": 0, "magnetic_order": "none"}, "notes_on_the_results": {"notes": ["Aligned by the mean electrostatic potential, HSE06's valence-band top lies 0.89 eV below r²SCAN's, and its conduction-band bottom 0.25 eV above r²SCAN's, whose gap is 4.70 eV with the supercell's settings. These values leave out spin–orbit coupling, which hardly changes the ground state's gap. Unless it is said below, a deep level stays put while those edges move, so its depth changes by that edge's shift.", "The level (+1/−1) takes more than one electron at once (negative U), and there the charge 0 lies 0.42 eV higher.", "At a charge of +1, it has 1 O at 1.06 Å. At a charge of −1, it has 1 B at 1.18 Å.", "At a charge of −1 the defect can capture a hole from the valence-band top, which frees 4.05 eV. The atoms then move, by 4.3 amu^½ Å in mass-weighted distance, and give 2.05 eV to phonons, so the emission peaks at 2.00 eV. Of that relaxation, 0.36 eV is the correction for the cell's size, mostly for the ions' polarisation beyond it. The motion and its forces are only those within the cell. By the forces that set off that motion, the phonons' mean energy is 89 meV, and so the Huang–Rhys factor is 23. That makes the band 1.01 eV wide at half its height in the cold, and 1.04 eV at 300 K. The two states' parabolas cross 0.49 eV up, which is the classical barrier to capture without light. Any error in HSE06's gap passes into these energies. This capture is at the level (0/−1), 4.05 eV above the valence-band top and 1.79 eV below the conduction-band bottom. That isn't among the levels above, since the state at a charge of 0 misses being stable by 0.42 eV where it comes nearest. In that state, with one unpaired electron and 46% of the atoms' spin on one Sn, it has 1 O at 1.03 Å. Stiff modes rule the phonons' mean energy, so the Huang–Rhys factor is a lower bound. The hole is taken from its band's edge, though by this method it first traps itself in this crystal, by 0.70 eV, which would lower the zero-phonon line by as much. In our tests in GaN, this method's emission peaks were 0.15 to 0.9 eV too low.", "H₂ is taken as no richer than at 1000 K and 1 bar, and all else is at 0 K. Steam and hydrogen's other gaseous compounds are counted only as solids at 0 K, so in a crystal that hydrogen reduces easily the true formation energy is higher. With the Fermi level less than 1.85 eV above the valence-band top its energy is below zero, so it would form until it had pushed the Fermi level back."]}, "run_times": {"this_property": ["Our DFT code, r²SCAN single point (10 atoms, 100 k-points): 6 s on 4 vCPUs (AMD EPYC).", "Our DFT code, HSE06 single point with band energies (10 atoms, 4×4×4 k-mesh, bands at 1 k-point): 15 s on 16 vCPUs (AMD EPYC).", "Our DFT code, r²SCAN single point with band energies (10 atoms, 200 k-points, bands at 4 k-points): 8 s on 4 vCPUs (AMD EPYC).", "Our DFT code, r²SCAN DFPT Γ-point phonons, permittivity and Born charges with their ground state (10 atoms, 100 k-points, further k-points of its own for the field's response): 16 s on 16 vCPUs (AMD EPYC).", "pydefect, finite-size charge corrections, 11 runs: 2 to 3 s each on 4 vCPUs (Intel Xeon), summing to 24 s.", "Its runs, timed or not, include those on the perfect crystal, and any on an element, but not those behind its hull of competing phases."]}}